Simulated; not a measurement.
{"formula": "CuAl2S4", "space_group": "Fd-3m", "property": "relaxed structure and formation energy", "method": {"name": "r²SCAN", "program": "dft", "known_error": "On compounds other than oxides and halides in our tests, it missed measured formation enthalpies by 0.06 eV per atom and volumes by 1.6% on average. Its competing phases and elements may have used any of our builds. Put on one zero, their energies agreed within 0.13 meV per atom in nine of ten, but about one magnetic run in fifty ended in another state."}, "notes": ["A learned potential took the relaxation's first steps, and DFT finished it. No distortion of lower symmetry was looked for, except any that an order of spins or orbitals brings, so the crystal may be unstable against one.", "The hull is built from a list of measured and predicted phases of these elements, in the same method. Most of those were relaxed by a learned potential and then loosely by DFT, which in a few left the potential's cell as it was.", "In our tests the cohesive energies of 22 transition metals missed by 0.4 eV per atom on average, and a compound carries its elements' errors in proportion.", "The states at the Fermi level are averaged over about 0.1 eV.", "The formation energy is relative to fcc Cu, fcc Al and orthorhombic S₈.", "Our list of phases has no other structure of this formula, so none was compared."], "caution": "Some of these results are doubtful; see the notes after them.", "values": {"formation_energy_eV_per_atom": -0.958, "energy_above_hull_meV_per_atom": 47, "cohesive_energy_eV_per_atom": 4.23, "band_gap_eV": 0.0, "states_at_fermi_level_per_eV_per_atom": 0.53, "unenhanced_sommerfeld_coefficient_mJ_per_K2_per_mol_of_atoms": 1.24, "density_g_per_cm3": 3.36, "volume_Å3_per_atom": 17.33, "magnetic_order": "antiferromagnetic", "kind_of_order_is_decided_in_this_method": false, "net_moment_μB_per_formula_unit": 0.0, "dimensions_of_bonding": 3, "is_polar": false, "nearest_neighbours_Å": {"Cu–S": 2.27, "Al–S": 2.41}, "neighbours": {"Cu": "4 S at 2.27 Å [CuS₄ tetrahedron]", "Al": "6 S at 2.41 Å [AlS₆ octahedron, angles 87 to 93°]", "S": "1 Cu at 2.27 Å and 3 Al at 2.41 Å"}, "shortest_distances_of_other_pairs_Å": {"Al–Al": 3.5}, "lowest_mixture_of_other_formulas": [{"formula": "CuAl5S8", "space_group": "F-43m", "share_of_atoms": 0.5, "formation_energy_eV_per_atom": -1.177, "structure_is_from": "the Materials Project"}, {"formula": "CuAlS2", "space_group": "I-42d", "share_of_atoms": 0.429, "formation_energy_eV_per_atom": -0.971, "structure_is_from": "the Materials Project"}, {"formula": "S", "share_of_atoms": 0.071}], "energy_above_that_mixture_meV_per_atom": 47}, "structure": {"origin_choice": 2, "cell": {"a": 9.901}, "sites": [["Cu", "8a", 0.125, 0.125, 0.125], ["Al", "16d", 0.5, 0.5, 0.5], ["S", "32e", 0.2573, 0.2573, 0.2573]], "relaxed_in": "r²SCAN", "before_relaxation": {"source": "a calculated one from the Open Quantum Materials Database", "space_group": "Fd-3m", "origin_choice": 2, "cell": {"a": 9.938}, "sites": [["Cu", "8a", 0.125, 0.125, 0.125], ["Al", "16d", 0.5, 0.5, 0.5], ["S", "32e", 0.2574, 0.2574, 0.2574]]}}, "notes_on_the_results": {"notes": ["Through its 4 S, Cu shares corners with 12 Al. Through its 6 S, Al shares edges with 6 Al, and corners with 6 Cu.", "The relaxed crystal is itself among the listed phases, one from OQMD.", "The magnetic order is undecided, since the lowest states are too close to rank with confidence. Only some starts reach its moments, and DFT often gives such a metal moments that the real one lacks, so this one's may not be real."]}, "run_times": {"relaxation_and_ground_state": ["The learned potential PET-MAD, first guess at the structure, which DFT may not use (14 atoms): 10 s on 4 vCPUs (AMD EPYC).", "r²SCAN single point, 10 runs: from 3 s (14 atoms, 128 k-points, light settings) to 30 s (28 atoms, 64 k-points, spin-polarised, light settings) on 4 vCPUs, summing to 1.8 min.", "r²SCAN single point, 2 runs (14 atoms, 7×7×7 k-mesh, spin-polarised): 5 to 7 s each on 16 vCPUs (AMD EPYC).", "r²SCAN single point, 2 runs (spin-polarised): 3 s (28 atoms, 64 k-points, light settings) and 3 s (14 atoms, 7×7×7 k-mesh) on one H100 GPU.", "r²SCAN relaxation (14 atoms, 6×6×6 k-mesh, spin-polarised, 5 steps): 17 s on 4 vCPUs (Intel Xeon 6975P-C).", "r²SCAN relaxation (14 atoms, 6×6×6 k-mesh, spin-polarised, 5 steps): 4 s on one H100 GPU.", "r²SCAN single point with band energies (14 atoms, 7×7×7 k-mesh, bands at 45 k-points, spin-polarised): 57 s on 4 vCPUs (Intel Xeon 6975P-C).", "Together these used 16 vCPU-minutes and 9 s of an H100."]}}